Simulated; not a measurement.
{"material": "In₀.₂₅Al₀.₇₅N/In₀.₂₅Al₀.₆₂₅Ga₀.₁₂₅N on GaN(0001)", "family": "junctions of wurtzite nitrides and oxides", "design": {"substrate": "GaN", "face": "0001", "first": "In0.25Al0.75N", "second": "In0.25Al0.625Ga0.125N"}, "junction": "In₀.₂₅Al₀.₇₅N/In₀.₂₅Al₀.₆₂₅Ga₀.₁₂₅N on GaN(0001)", "substrate": "GaN", "face": "0001", "method": "VASP. Each layer is strained to the substrate's lattice and relaxed in r²SCAN+rVV10. Its band edges are HSE06's, plus the shift that spin–orbit coupling gives the valence edge in r²SCAN. A superlattice of the two, relaxed in r²SCAN, lines them up. An alloy's conduction edge is the centre of its lowest unfolded valley.", "check_against_measurements": {"summary": "Against ten measured wurtzite junctions, all with GaN or ZnO as one side, changes in the barrier for holes were worse than predicting none. That comes from ScAlN on GaN, which missed a second-hand value (Jin et al., 2020, as quoted by Lonergan et al., 2026) by 0.79 eV. Our DFT code gives the same barrier within 0.01, and the cause is unchecked. Scandium was left out of these rules after that was seen. The other nine missed by 0.07 on average, where their measured barriers average only 0.11 and none is over 0.25, so they miss the bar too. Of four barriers for electrons, two came out at about half the measured value, and one at over twice it. Larger barriers are unchecked, and the gaps weren't scored.", "properties": {"barrier for electrons": {"bar": "missed, with only four measured junctions against the six needed, which were 0.18 eV off on barriers that average 0.33", "least_change_taken_as_resolved": "0.35 eV"}, "barrier for holes": {"bar": "missed, with an error in a change of 0.25 eV, or 0.09 without one junction with scandium, where predicting no change has 0.17 and the bar is half of that", "least_change_taken_as_resolved": "0.35 eV"}}, "failed": {"barrier for holes, counting one junction with scandium, which was then left out of the family": "an error in a change of 0.25 eV, against a bar of 0.09 and 0.17 for predicting no change"}}, "limits": "The atoms are at rest and the interfaces abrupt. Each layer is taken as coherent and uniform, whether or not it could be grown so. This method's gaps are mostly too small, by up to about 0.3 eV in cubic III–V compounds, 0.5 in cubic II–VI ones and 0.9 in ZnO, so it can close a narrow gap that is really open. On this polar face the layers' polarisation gives them fields. The barriers are the steps at the interfaces, without those. An alloy's small cell can split its top valence bands without any strain, which lifts its valence edge. The small cell also mixes the valleys, so the conduction edge can lie 0.3 eV above the cell's lowest level, and is then uncertain by about 0.1. The line-up is the mean over two cuts of the alloy's cell, of which the first is shown.", "definition": "A barrier is the step in energy that a carrier meets in passing from the first layer into the second, as the mean of the superlattice's two interfaces. For electrons it is the second layer's conduction edge less the first's, and for holes the first layer's valence edge less the second's.", "barriers_eV": {"HSE06": {"electrons": -0.127, "holes": -0.098}, "HSE06 with spin–orbit coupling": {"electrons": -0.127, "holes": -0.099}}, "alignment_as_calculated": "of type I, with both carriers in the second layer, though its smaller barrier is near enough to zero for the method's error to change the type", "fields_along_0001_in_the_superlattices_layers_MV_per_cm": [1.2, -0.6], "first_layer": {"material": "In0.25Al0.75N", "cell": "one special quasirandom structure of 32 atoms", "unstrained_a_by_Vegards_law_A": 3.212, "mean_strain_in_plane_percent": -0.93, "strain_along_growth_axis_percent": 0.93, "mean_tensile_stress_in_plane_GPa": -3.3, "mean_bond_lengths_A": {"Al–N": 1.905, "In–N": 2.1}, "band_gap_eV": {"HSE06": 3.567, "HSE06 with spin–orbit coupling": 3.569}, "HSE06_valleys_above_conduction_edge_eV": {"Γ": [0.0], "U": [1.8, 1.79, 1.79], "K": [2.21], "M": [2.65, 2.62, 2.6]}, "r2SCAN_splitting_of_top_two_valence_bands_by_strain_and_the_cells_low_symmetry_eV": 0.212, "structure_before_relaxing": {"cell_A": [[6.364, 0.0, 0.0], [-3.182, 5.511, 0.0], [0.0, 0.0, 10.37]], "symbols": ["In", "N", "Al", "N", "Al", "N", "Al", "N", "Al", "N", "In", "N", "Al", "N", "Al", "N", "Al", "N", "Al", "N", "In", "N", "Al", "N", "Al", "N", "Al", "N", "In", "N", "Al", "N"], "positions_A": [[0.0, 1.837, 1.296], [0.0, 1.837, 3.241], [1.591, 0.919, 3.889], [1.591, 0.919, 0.648], [0.0, 1.837, 6.481], [0.0, 1.837, 8.426], [1.591, 0.919, 9.074], [1.591, 0.919, 5.833], [-1.591, 4.593, 1.296], [-1.591, 4.593, 3.241], [0.0, 3.674, 3.889], [0.0, 3.674, 0.648], [-1.591, 4.593, 6.481], [-1.591, 4.593, 8.426], [0.0, 3.674, 9.074], [0.0, 3.674, 5.833], [3.182, 1.837, 1.296], [3.182, 1.837, 3.241], [4.773, 0.919, 3.889], [4.773, 0.919, 0.648], [3.182, 1.837, 6.481], [3.182, 1.837, 8.426], [4.773, 0.919, 9.074], [4.773, 0.919, 5.833], [1.591, 4.593, 1.296], [1.591, 4.593, 3.241], [3.182, 3.674, 3.889], [3.182, 3.674, 0.648], [1.591, 4.593, 6.481], [1.591, 4.593, 8.426], [3.182, 3.674, 9.074], [3.182, 3.674, 5.833]]}, "structure_after_relaxing": {"cell_A": [[6.364, 0.0, 0.0], [-3.182, 5.511, 0.0], [0.0, 0.0, 10.408]], "symbols": ["In", "N", "Al", "N", "Al", "N", "Al", "N", "Al", "N", "In", "N", "Al", "N", "Al", "N", "Al", "N", "Al", "N", "In", "N", "Al", "N", "Al", "N", "Al", "N", "In", "N", "Al", "N"], "positions_A": [[0.014, 1.835, 1.274], [0.015, 1.711, 3.361], [1.579, 0.891, 3.894], [1.717, 0.845, 0.571], [-0.004, 1.798, 6.531], [-0.014, 1.81, 8.501], [1.592, 0.897, 9.108], [1.482, 0.834, 5.826], [-1.594, 4.614, 1.245], [-1.696, 4.683, 3.125], [-0.018, 3.708, 3.943], [-0.018, 3.819, 0.591], [-1.616, 4.593, 6.532], [-1.632, 4.587, 8.469], [-0.03, 3.68, 9.098], [-0.114, 3.601, 6.071], [3.171, 1.817, 1.283], [3.17, 1.826, 3.239], [4.784, 0.911, 3.844], [4.645, 0.863, 0.628], [3.193, 1.857, 6.5], [3.18, 1.849, 8.637], [4.755, 0.915, 9.172], [4.905, 0.982, 5.718], [1.582, 4.607, 1.238], [1.694, 4.664, 3.147], [3.198, 3.702, 3.767], [3.186, 3.665, 0.696], [1.656, 4.598, 6.568], [1.603, 4.586, 8.69], [3.189, 3.671, 9.203], [3.339, 3.761, 5.649]]}}, "second_layer": {"material": "In0.25Al0.625Ga0.125N", "cell": "one special quasirandom structure of 32 atoms", "unstrained_a_by_Vegards_law_A": 3.222, "mean_strain_in_plane_percent": -1.24, "strain_along_growth_axis_percent": 1.15, "mean_tensile_stress_in_plane_GPa": -4.6, "mean_bond_lengths_A": {"Al–N": 1.905, "Ga–N": 1.951, "In–N": 2.096}, "band_gap_eV": {"HSE06": 3.342, "HSE06 with spin–orbit coupling": 3.343}, "HSE06_valleys_above_conduction_edge_eV": {"Γ": [0.0], "U": [1.9, 1.97, 1.91], "K": [2.38], "M": [2.84, 2.82, 2.78]}, "r2SCAN_splitting_of_top_two_valence_bands_by_strain_and_the_cells_low_symmetry_eV": 0.14, "structure_before_relaxing": {"cell_A": [[6.364, 0.0, 0.0], [-3.182, 5.511, 0.0], [0.0, 0.0, 10.442]], "symbols": ["In", "N", "Al", "N", "Al", "N", "Al", "N", "Al", "N", "In", "N", "Ga", "N", "Al", "N", "In", "N", "Al", "N", "Al", "N", "Al", "N", "Al", "N", "Ga", "N", "In", "N", "Al", "N"], "positions_A": [[0.0, 1.837, 1.305], [0.0, 1.837, 3.263], [1.591, 0.919, 3.916], [1.591, 0.919, 0.653], [0.0, 1.837, 6.526], [0.0, 1.837, 8.484], [1.591, 0.919, 9.137], [1.591, 0.919, 5.874], [-1.591, 4.593, 1.305], [-1.591, 4.593, 3.263], [0.0, 3.674, 3.916], [0.0, 3.674, 0.653], [-1.591, 4.593, 6.526], [-1.591, 4.593, 8.484], [0.0, 3.674, 9.137], [0.0, 3.674, 5.874], [3.182, 1.837, 1.305], [3.182, 1.837, 3.263], [4.773, 0.919, 3.916], [4.773, 0.919, 0.653], [3.182, 1.837, 6.526], [3.182, 1.837, 8.484], [4.773, 0.919, 9.137], [4.773, 0.919, 5.874], [1.591, 4.593, 1.305], [1.591, 4.593, 3.263], [3.182, 3.674, 3.916], [3.182, 3.674, 0.653], [1.591, 4.593, 6.526], [1.591, 4.593, 8.484], [3.182, 3.674, 9.137], [3.182, 3.674, 5.874]]}, "structure_after_relaxing": {"cell_A": [[6.364, 0.0, 0.0], [-3.182, 5.511, 0.0], [0.0, 0.0, 10.483]], "symbols": ["In", "N", "Al", "N", "Al", "N", "Al", "N", "Al", "N", "In", "N", "Ga", "N", "Al", "N", "In", "N", "Al", "N", "Al", "N", "Al", "N", "Al", "N", "Ga", "N", "In", "N", "Al", "N"], "positions_A": [[0.012, 1.807, 1.306], [0.01, 1.697, 3.424], [1.58, 0.903, 4.015], [1.602, 0.777, 0.45], [-0.013, 1.819, 6.591], [-0.009, 1.831, 8.522], [1.593, 0.907, 9.081], [1.589, 0.941, 5.948], [-1.606, 4.619, 1.224], [-1.682, 4.728, 3.145], [-0.011, 3.719, 3.932], [-0.009, 3.803, 0.622], [-1.605, 4.581, 6.613], [-1.605, 4.574, 8.565], [-0.017, 3.672, 9.186], [-0.094, 3.58, 6.035], [3.168, 1.82, 1.341], [3.174, 1.791, 3.473], [4.786, 0.921, 3.985], [4.76, 0.797, 0.498], [3.199, 1.839, 6.534], [3.185, 1.847, 8.481], [4.763, 0.917, 9.135], [4.78, 1.04, 5.882], [1.604, 4.616, 1.216], [1.686, 4.715, 3.162], [3.198, 3.713, 3.898], [3.189, 3.791, 0.6], [1.621, 4.588, 6.622], [1.59, 4.573, 8.721], [3.189, 3.668, 9.189], [3.286, 3.59, 5.848]]}}, "superlattice_before_relaxing": {"cell_A": [[6.364, 0.0, 0.0], [-3.182, 5.511, 0.0], [0.0, 0.0, 31.336]], "symbols": ["In", "N", "Al", "N", "Al", "N", "Al", "N", "Al", "N", "In", "N", "Al", "N", "Al", "N", "Al", "N", "Al", "N", "In", "N", "Al", "N", "Al", "N", "Al", "N", "In", "N", "Al", "N", "In", "N", "Al", "N", "Al", "N", "In", "N", "Al", "N", "Al", "N", "Al", "N", "Al", "N", "In", "N", "Al", "N", "Al", "N", "Al", "N", "Al", "N", "In", "N", "Ga", "N", "Al", "N", "In", "N", "Al", "N", "Al", "N", "Al", "N", "Al", "N", "Ga", "N", "In", "N", "Al", "N", "In", "N", "Al", "N", "Al", "N", "In", "N", "In", "N", "Al", "N", "Al", "N", "Ga", "N"], "positions_A": [[0.014, 1.835, 1.274], [0.015, 1.711, 3.361], [1.579, 0.891, 3.894], [1.717, 0.845, 0.571], [-0.004, 1.798, 6.531], [-0.014, 1.81, 8.501], [1.592, 0.897, 9.108], [1.482, 0.834, 5.826], [-1.594, 4.614, 1.245], [-1.696, 4.683, 3.125], [-0.018, 3.708, 3.943], [-0.018, 3.819, 0.591], [-1.616, 4.593, 6.532], [-1.632, 4.587, 8.469], [-0.03, 3.68, 9.098], [-0.114, 3.601, 6.071], [3.171, 1.817, 1.283], [3.17, 1.826, 3.239], [4.784, 0.911, 3.844], [4.645, 0.863, 0.628], [3.193, 1.857, 6.5], [3.18, 1.849, 8.637], [4.755, 0.915, 9.172], [4.905, 0.982, 5.718], [1.582, 4.607, 1.238], [1.694, 4.664, 3.147], [3.198, 3.702, 3.767], [3.186, 3.665, 0.696], [1.656, 4.598, 6.568], [1.603, 4.586, 8.69], [3.189, 3.671, 9.203], [3.339, 3.761, 5.649], [0.014, 1.835, 11.682], [0.015, 1.711, 13.769], [1.579, 0.891, 14.302], [1.717, 0.845, 10.98], [-1.594, 4.614, 11.653], [-1.696, 4.683, 13.533], [-0.018, 3.708, 14.351], [-0.018, 3.819, 10.999], [3.171, 1.817, 11.691], [3.17, 1.826, 13.647], [4.784, 0.911, 14.252], [4.645, 0.863, 11.036], [1.582, 4.607, 11.646], [1.694, 4.664, 13.555], [3.198, 3.702, 14.175], [3.186, 3.665, 11.104], [0.012, 1.807, 16.918], [0.01, 1.697, 19.036], [1.58, 0.903, 19.627], [1.602, 0.777, 16.062], [-0.013, 1.819, 22.203], [-0.009, 1.831, 24.134], [1.593, 0.907, 24.693], [1.589, 0.941, 21.56], [-1.606, 4.619, 16.836], [-1.682, 4.728, 18.757], [-0.011, 3.719, 19.544], [-0.009, 3.803, 16.234], [-1.605, 4.581, 22.225], [-1.605, 4.574, 24.177], [-0.017, 3.672, 24.798], [-0.094, 3.58, 21.647], [3.168, 1.82, 16.953], [3.174, 1.791, 19.085], [4.786, 0.921, 19.597], [4.76, 0.797, 16.11], [3.199, 1.839, 22.146], [3.185, 1.847, 24.093], [4.763, 0.917, 24.747], [4.78, 1.04, 21.494], [1.604, 4.616, 16.828], [1.686, 4.715, 18.774], [3.198, 3.713, 19.51], [3.189, 3.791, 16.212], [1.621, 4.588, 22.234], [1.59, 4.573, 24.333], [3.189, 3.668, 24.801], [3.286, 3.59, 21.46], [0.012, 1.807, 27.4], [0.01, 1.697, 29.518], [1.58, 0.903, 30.11], [1.602, 0.777, 26.545], [-1.606, 4.619, 27.319], [-1.682, 4.728, 29.24], [-0.011, 3.719, 30.026], [-0.009, 3.803, 26.717], [3.168, 1.82, 27.435], [3.174, 1.791, 29.568], [4.786, 0.921, 30.08], [4.76, 0.797, 26.593], [1.604, 4.616, 27.311], [1.686, 4.715, 29.257], [3.198, 3.713, 29.993], [3.189, 3.791, 26.695]]}, "superlattice_after_relaxing": {"cell_A": [[6.364, 0.0, 0.0], [-3.182, 5.511, 0.0], [0.0, 0.0, 31.336]], "symbols": ["In", "N", "Al", "N", "Al", "N", "Al", "N", "Al", "N", "In", "N", "Al", "N", "Al", "N", "Al", "N", "Al", "N", "In", "N", "Al", "N", "Al", "N", "Al", "N", "In", "N", "Al", "N", "In", "N", "Al", "N", "Al", "N", "In", "N", "Al", "N", "Al", "N", "Al", "N", "Al", "N", "In", "N", "Al", "N", "Al", "N", "Al", "N", "Al", "N", "In", "N", "Ga", "N", "Al", "N", "In", "N", "Al", "N", "Al", "N", "Al", "N", "Al", "N", "Ga", "N", "In", "N", "Al", "N", "In", "N", "Al", "N", "Al", "N", "In", "N", "In", "N", "Al", "N", "Al", "N", "Ga", "N"], "positions_A": [[0.018, 1.795, 1.262], [0.023, 1.718, 3.359], [1.586, 0.908, 3.903], [1.742, 0.828, 0.566], [0.001, 1.811, 6.533], [-0.014, 1.815, 8.498], [1.586, 0.9, 9.115], [1.484, 0.844, 5.829], [-1.596, 4.625, 1.295], [-1.704, 4.7, 3.16], [-0.009, 3.718, 3.927], [0.013, 3.834, 0.81], [-1.61, 4.601, 6.534], [-1.632, 4.593, 8.466], [-0.032, 3.682, 9.092], [-0.11, 3.61, 6.062], [3.189, 1.816, 1.255], [3.185, 1.839, 3.228], [4.798, 0.932, 3.865], [4.647, 0.827, 0.578], [3.193, 1.859, 6.517], [3.176, 1.849, 8.645], [4.756, 0.92, 9.168], [4.908, 0.998, 5.731], [1.619, 4.621, 1.313], [1.725, 4.686, 3.197], [3.21, 3.707, 3.802], [3.191, 3.687, 0.677], [1.654, 4.608, 6.565], [1.6, 4.591, 8.685], [3.188, 3.676, 9.19], [3.343, 3.76, 5.673], [-0.002, 1.842, 11.701], [-0.01, 1.715, 13.805], [1.594, 0.878, 14.226], [1.702, 0.846, 10.99], [-1.607, 4.602, 11.641], [-1.716, 4.651, 13.519], [-0.007, 3.739, 14.351], [-0.028, 3.815, 10.987], [3.168, 1.827, 11.668], [3.168, 1.839, 13.612], [4.747, 0.875, 14.219], [4.642, 0.865, 11.027], [1.58, 4.601, 11.613], [1.694, 4.648, 13.503], [3.169, 3.7, 14.196], [3.181, 3.665, 11.075], [-0.005, 1.718, 16.906], [0.003, 1.678, 19.034], [1.572, 0.9, 19.632], [1.621, 0.72, 16.073], [-0.016, 1.823, 22.194], [-0.008, 1.838, 24.123], [1.589, 0.913, 24.688], [1.587, 0.943, 21.561], [-1.635, 4.594, 16.896], [-1.712, 4.719, 18.796], [-0.017, 3.704, 19.51], [-0.006, 3.778, 16.491], [-1.604, 4.581, 22.216], [-1.601, 4.583, 24.167], [-0.017, 3.676, 24.783], [-0.1, 3.578, 21.625], [3.173, 1.813, 16.92], [3.171, 1.78, 19.069], [4.782, 0.92, 19.611], [4.729, 0.718, 16.076], [3.193, 1.835, 22.157], [3.183, 1.849, 24.095], [4.768, 0.924, 24.732], [4.772, 1.044, 21.502], [1.622, 4.592, 16.909], [1.703, 4.711, 18.824], [3.195, 3.691, 19.546], [3.173, 3.79, 16.15], [1.606, 4.587, 22.221], [1.587, 4.58, 24.32], [3.19, 3.677, 24.775], [3.28, 3.582, 21.484], [0.009, 1.822, 27.412], [0.008, 1.72, 29.554], [1.616, 0.905, 30.035], [1.596, 0.792, 26.544], [-1.606, 4.623, 27.292], [-1.683, 4.723, 29.207], [0.009, 3.767, 30.018], [-0.008, 3.808, 26.699], [3.176, 1.845, 27.395], [3.19, 1.83, 29.523], [4.765, 0.901, 30.036], [4.771, 0.811, 26.577], [1.61, 4.622, 27.27], [1.697, 4.72, 29.197], [3.187, 3.738, 29.999], [3.194, 3.807, 26.658]]}, "run_times": ["r²SCAN+rVV10 relaxation of a strained layer in VASP, 2 runs (32 atoms): 1,098 to 1,303 s each on 16 vCPUs (AMD EPYC, Intel Xeon).", "r²SCAN and HSE06 levels of a strained layer in VASP, 2 runs (32 atoms): 1,277 to 1,632 s each on 16 vCPUs (AMD EPYC).", "r²SCAN levels of a strained layer, without and with spin–orbit coupling, in VASP, 2 runs (32 atoms): 587 to 595 s each on 16 vCPUs (AMD EPYC).", "r²SCAN relaxation of the superlattice in VASP, 2 runs (96 atoms): 912 to 1,335 s each on 60 vCPUs (AMD EPYC)."]}